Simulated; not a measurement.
{"material": "amorphous In₀.₉Er₀.₁O₁.₅ on monolayer WS₂", "family": "amorphous insulators on monolayer channels", "design": {"channel": "WS2", "host": "In", "guest": "Er", "share": 0.1, "nitrogen": 0}, "what": "one periodic stack of amorphous In₀.₉Er₀.₁O₁.₅ and monolayer WS₂, with two interfaces", "formula": "Er5In45W12H8O79S24", "method": "A stack is periodic, with one perfect trigonal prismatic sheet of 12 formula units between the two faces of a film of the insulator. The film was melted and quenched alone by the learned potential PET-MAD, with every mass set to 25 u, and four hydrogens on each face, which extra anions balance (two H₂O in an oxide). Restraints kept it within 21 Å, the anions apart, and each hydrogen on an anion near its face. That potential, with D3's dispersion, laid the sheet on the film and set the stack's height. Then r²SCAN+rVV10 relaxed its atoms for up to about eight steps at Γ, and r²SCAN at one other k-point lined up the sheet and the film's middle by the potentials at their atoms. The insulator's edges are medians over 6 cells of the glass alone, which PET-MAD quenched and r²SCAN relaxed. They are from PBE0 with 1/ε∞ of exact exchange, in one snapshot of PET-MAD's zero-point and 300 K vibrations. The sheet is cut from the 2H crystal, as r²SCAN+rVV10 relaxes that. Its edges are the free sheet's in HSE06, each moved as spin–orbit coupling moves r²SCAN's. The code is our DFT code, but for the crystal, the spin–orbit shifts and the glass's ε∞, which are VASP's.", "check_against_measurements": {"summary": "This method failed its check, against 20 barriers for holes by photoemission on MoS₂ and WS₂ of one or more layers. A change of insulator was 1.31 eV off (root mean square), where 0.5 was allowed and predicting no change gives 1.28. The values were 1.0 eV off, and the worst, one each of TiO₂ and ZnO, 2.5 eV. Three changes of channel on silica were 0.95 eV off, against 0.57. Six conduction edges by internal photoemission were from 0.4 eV too low to 1.4 eV too high. These figures are from before hydrogen was tethered to the anions in the melt. The channel's gap, which the barrier for electrons subtracts, is unchecked, as are the density, the permittivity and the bonds.", "properties": {}}, "known_limit": "Where our DFT code holds a lanthanide's 4f shell in the core, it uses pslibrary's PAW files with an added f projector. That projector was set by agreement with VASP, so a repeat in VASP isn't wholly independent.", "caveats": ["The barriers rest on the dipoles of the film's faces, which the potential and the assumed amount of hydrogen set, and the standard errors leave that out. The potential feels no long-range field, and nothing keeps a film unpolarised. So a stack's barriers are for the film's middle, between faces whose own can differ by 2 eV. An insulator that is grown on a sheet may meet it quite differently, and its screening of the sheet's gap isn't included.", "A stack has a gap if r²SCAN gives it over 0.3 eV at its one k-point. The others are averaged in, and the mean is unsound if they are the majority.", "The learned potential treated Er as Y. DFT has Er with its 4f shell in the core, so the edges leave out any 4f levels.", "By our own rule, a cell is partly crystallised if its cations' strongest Bragg peak is over half a perfect crystal's. Glassy ones have 0.15 to 0.4 of it, and some lie between.", "The hybrid's gaps of these glasses can miss those of real films by about 2 eV either way. Silica's is 9.9 eV against a measured 8.9 (Afanas'ev and Stesmans, 2000).", "The quick quench leaves defects in some films, such as molecules of water, or silicon with under four anions."], "this_stack": {"electron_barrier_ev": -0.985, "hole_barrier_ev": 1.604, "r2scan_gap_at_one_k_point_ev": 1.569}, "mean_of_all_stacks": {"electron_barrier_ev": -0.679, "hole_barrier_ev": 1.299, "percent_with_a_gap": 100.0}, "partly_crystallised": false, "strongest_bragg_peak_of_the_cations": 0.257, "closest_pair_across_without_hydrogen": {"atoms": "S–O", "angstrom": 2.65}, "hydrogens_on_no_anion": 0, "oxygens_with_two_or_more_hydrogens": 0, "quench_ps": 14.7, "structure_from_learned_potential": {"lattice_angstrom": [[10.97, 0.0, 0.0], [-5.485, 9.5, 0.0], [0.0, 0.0, 24.743]], "sites_fractional": [["W", 0.1896, 0.6792, 0.0637], ["S", 0.8546, 0.344, 0.0018], ["S", 0.8575, 0.3457, 0.1279], ["W", 0.3559, 0.0116, 0.065], ["S", 0.0226, 0.6778, 0.0007], ["S", 0.0233, 0.6782, 0.1274], ["W", 0.1887, 0.1771, 0.0638], ["S", 0.8558, 0.8451, 0.0012], ["S", 0.8553, 0.8432, 0.1272], ["W", 0.3576, 0.5116, 0.063], ["S", 0.0218, 0.1774, 0.0012], ["S", 0.0235, 0.1802, 0.1267], ["W", 0.5228, 0.8438, 0.0656], ["S", 0.1892, 0.5117, 0.0002], ["S", 0.191, 0.5114, 0.125], ["W", 0.5239, 0.3439, 0.0641], ["S", 0.1897, 0.0108, 0.001], ["S", 0.1882, 0.0119, 0.1276], ["W", 0.6893, 0.6771, 0.0638], ["S", 0.3567, 0.3434, 0.0007], ["S", 0.3569, 0.3449, 0.1261], ["W", 0.8564, 0.0111, 0.0648], ["S", 0.5237, 0.6799, 0.0008], ["S", 0.5224, 0.6757, 0.1273], ["W", 0.6896, 0.1779, 0.0653], ["S", 0.359, 0.8467, 0.0022], ["S", 0.3547, 0.8437, 0.1281], ["W", 0.857, 0.5115, 0.0645], ["S", 0.5242, 0.177, 0.0017], ["S", 0.5228, 0.1787, 0.1283], ["W", 0.023, 0.8444, 0.0642], ["S", 0.6904, 0.5102, 0.0009], ["S", 0.6897, 0.5116, 0.1273], ["W", 0.0218, 0.3444, 0.0634], ["S", 0.6886, 0.0099, 0.0031], ["S", 0.6905, 0.0113, 0.1287], ["In", 0.518, 0.7125, 0.6658], ["O", 0.9337, 0.4956, 0.7667], ["O", 0.5953, 0.2871, 0.6967], ["In", 0.5827, 0.4738, 0.5109], ["O", 0.3498, 0.9104, 0.53], ["In", 0.8735, 0.1517, 0.5101], ["O", 0.8452, 0.2242, 0.3114], ["O", 0.0319, 0.8066, 0.3491], ["In", 0.3843, 0.8503, 0.8179], ["O", 0.6354, 0.4231, 0.5893], ["In", 0.6976, 0.2678, 0.4625], ["O", 0.588, 0.3687, 0.2526], ["O", 0.5324, 0.5937, 0.4549], ["In", 0.0319, 0.1941, 0.2932], ["In", 0.6669, 0.9507, 0.7624], ["O", 0.961, 0.8013, 0.8641], ["O", 0.3193, 0.6921, 0.4327], ["O", 0.6531, 0.624, 0.6638], ["O", 0.4279, 0.806, 0.6268], ["In", 0.0973, 0.5685, 0.8343], ["O", 0.729, 0.1671, 0.9166], ["In", 0.8977, 0.0615, 0.6331], ["O", 0.8283, 0.3214, 0.5407], ["In", 0.1344, 0.3855, 0.6204], ["O", 0.5205, 0.0801, 0.2736], ["In", 0.2328, 0.7552, 0.5893], ["In", 0.7357, 0.3154, 0.622], ["In", 0.0207, 0.9635, 0.401], ["In", 0.2605, 0.4589, 0.7395], ["O", 0.7342, 0.9195, 0.6837], ["O", 0.0108, 0.791, 0.4507], ["In", 0.0681, 0.414, 0.3975], ["O", 0.9937, 0.8266, 0.7234], ["O", 0.8501, 0.9372, 0.792], ["In", 0.0007, 0.1407, 0.8257], ["O", 0.1377, 0.6051, 0.3407], ["In", 0.8449, 0.6162, 0.4013], ["Er", 0.5138, 0.6634, 0.372], ["O", 0.3428, 0.9417, 0.3896], ["O", 0.9002, 0.9749, 0.4723], ["O", 0.9186, 0.027, 0.349], ["O", 0.7547, 0.6939, 0.5347], ["O", 0.3439, 0.4937, 0.6564], ["In", 0.6695, 0.2785, 0.3138], ["O", 0.7518, 0.4791, 0.4669], ["In", 0.7847, 0.777, 0.7276], ["O", 0.5001, 0.3128, 0.3545], ["O", 0.8816, 0.2419, 0.4344], ["In", 0.772, 0.8661, 0.8759], ["In", 0.6899, 0.8068, 0.4849], ["In", 0.3951, 0.1553, 0.4068], ["O", 0.1921, 0.0666, 0.5388], ["In", 0.2657, 0.543, 0.2846], ["Er", 0.996, 0.8786, 0.5302], ["In", 0.0096, 0.6284, 0.2829], ["In", 0.6618, 0.1933, 0.8457], ["O", 0.3784, 0.414, 0.5434], ["O", 0.1708, 0.5514, 0.5593], ["O", 0.9631, 0.0296, 0.2329], ["O", 0.4167, 0.4026, 0.7506], ["O", 0.2079, 0.8486, 0.6583], ["O", 0.424, 0.7484, 0.3065], ["O", 0.9534, 0.8928, 0.6193], ["O", 0.4456, 0.0643, 0.8355], ["O", 0.0917, 0.187, 0.6725], ["Er", 0.3857, 0.2243, 0.8067], ["In", 0.3819, 0.3077, 0.2863], ["O", 0.6347, 0.0663, 0.4949], ["O", 0.2975, 0.6002, 0.8049], ["In", 0.8125, 0.6486, 0.6108], ["O", 0.8837, 0.7068, 0.2476], ["In", 0.6892, 0.573, 0.2855], ["O", 0.821, 0.4952, 0.3296], ["O", 0.4887, 0.2375, 0.4863], ["In", 0.3943, 0.113, 0.5563], ["In", 0.2073, 0.2422, 0.5014], ["In", 0.976, 0.5225, 0.5179], ["O", 0.0072, 0.5454, 0.4364], ["O", 0.2424, 0.7498, 0.8843], ["O", 0.1632, 0.098, 0.8317], ["O", 0.5049, 0.7766, 0.5196], ["O", 0.177, 0.3937, 0.4632], ["O", 0.2755, 0.0613, 0.7385], ["O", 0.0789, 0.3291, 0.7868], ["O", 0.1166, 0.4975, 0.6903], ["O", 0.1692, 0.76, 0.7844], ["O", 0.618, 0.1584, 0.3884], ["O", 0.0871, 0.5163, 0.2382], ["In", 0.0651, 0.6677, 0.7079], ["In", 0.0514, 0.9148, 0.2711], ["O", 0.2047, 0.1352, 0.4281], ["O", 0.6274, 0.8809, 0.4098], ["O", 0.8978, 0.0681, 0.8971], ["O", 0.7795, 0.1657, 0.7839], ["In", 0.1052, 0.9089, 0.7959], ["O", 0.8618, 0.5331, 0.6667], ["O", 0.4763, 0.9299, 0.7394], ["Er", 0.466, 0.3808, 0.6561], ["O", 0.5591, 0.7176, 0.7466], ["In", 0.4264, 0.0433, 0.6875], ["O", 0.0482, 0.2244, 0.5614], ["O", 0.1948, 0.1179, 0.2997], ["O", 0.3428, 0.1532, 0.6349], ["O", 0.7331, 0.6183, 0.7852], ["In", 0.7929, 0.5696, 0.8629], ["O", 0.4664, 0.5299, 0.296], ["O", 0.0112, 0.6913, 0.5654], ["O", 0.2205, 0.3463, 0.2395], ["O", 0.9266, 0.5006, 0.8835], ["In", 0.1373, 0.0122, 0.6688], ["O", 0.1722, 0.3706, 0.3389], ["O", 0.7699, 0.9836, 0.5653], ["In", 0.3581, 0.8913, 0.3038], ["O", 0.6374, 0.3618, 0.8237], ["Er", 0.5068, 0.5979, 0.8224], ["O", 0.187, 0.8329, 0.2555], ["In", 0.1592, 0.7446, 0.4057], ["In", 0.9302, 0.3186, 0.7308], ["O", 0.7172, 0.6782, 0.3613], ["O", 0.5531, 0.1104, 0.6109], ["In", 0.4648, 0.9002, 0.4536], ["O", 0.8739, 0.2493, 0.6518], ["O", 0.5756, 0.8444, 0.8414], ["O", 0.6676, 0.654, 0.8889], ["In", 0.7286, 0.452, 0.745], ["In", 0.7674, 0.0791, 0.3753], ["In", 0.5676, 0.9511, 0.5714], ["In", 0.3408, 0.5711, 0.4998], ["O", 0.3848, 0.3872, 0.863], ["H", 0.5076, 0.0986, 0.2365], ["H", 0.2178, 0.3377, 0.2007], ["H", 0.8627, 0.9749, 0.228], ["H", 0.1033, 0.5376, 0.2003], ["H", 0.3714, 0.3727, 0.9014], ["H", 0.0212, 0.8181, 0.8951], ["H", 0.2828, 0.738, 0.917], ["H", 0.7991, 0.137, 0.9097]]}, "structure_after_r2scan": {"lattice_angstrom": [[10.97, 0.0, 0.0], [-5.485, 9.5, 0.0], [0.0, 0.0, 24.743]], "sites_fractional": [["W", 0.2577, 0.7204, 0.0651], ["S", 0.9214, 0.3834, 0.0017], ["S", 0.9247, 0.3861, 0.1291], ["W", 0.4241, 0.053, 0.0663], ["S", 0.0896, 0.7191, 0.0019], ["S", 0.0901, 0.7188, 0.1286], ["W", 0.2578, 0.2199, 0.0654], ["S", 0.9239, 0.8866, 0.0024], ["S", 0.9239, 0.8845, 0.1293], ["W", 0.4257, 0.5532, 0.065], ["S", 0.0892, 0.2177, 0.0019], ["S", 0.092, 0.2219, 0.1283], ["W", 0.5909, 0.8862, 0.0672], ["S", 0.2582, 0.5533, 0.0015], ["S", 0.259, 0.5528, 0.1274], ["W", 0.5909, 0.3858, 0.066], ["S", 0.2579, 0.0525, 0.0023], ["S", 0.2567, 0.0533, 0.1294], ["W", 0.7578, 0.719, 0.0658], ["S", 0.425, 0.3859, 0.0019], ["S", 0.4246, 0.3865, 0.1289], ["W", 0.9243, 0.0521, 0.0667], ["S", 0.5924, 0.7224, 0.0027], ["S", 0.591, 0.7178, 0.1297], ["W", 0.7572, 0.2188, 0.0666], ["S", 0.4265, 0.8879, 0.0026], ["S", 0.4225, 0.8854, 0.1299], ["W", 0.9238, 0.5515, 0.0653], ["S", 0.5913, 0.2192, 0.003], ["S", 0.5904, 0.2196, 0.1299], ["W", 0.0906, 0.8858, 0.0657], ["S", 0.7575, 0.5521, 0.002], ["S", 0.7578, 0.5522, 0.1292], ["W", 0.0899, 0.3861, 0.0647], ["S", 0.7578, 0.0516, 0.0048], ["S", 0.758, 0.0527, 0.1309], ["In", 0.488, 0.687, 0.6642], ["O", 0.9046, 0.4744, 0.7656], ["O", 0.5644, 0.267, 0.6956], ["In", 0.5503, 0.4492, 0.5086], ["O", 0.3212, 0.8913, 0.531], ["In", 0.8375, 0.1351, 0.5127], ["O", 0.9284, 0.2705, 0.33], ["O", 0.0432, 0.8171, 0.3474], ["In", 0.3565, 0.8288, 0.8161], ["O", 0.598, 0.3975, 0.5881], ["In", 0.6578, 0.241, 0.4552], ["O", 0.592, 0.391, 0.2547], ["O", 0.5092, 0.5789, 0.4536], ["In", 0.0735, 0.208, 0.3073], ["In", 0.6387, 0.9312, 0.76], ["O", 0.9312, 0.781, 0.8619], ["O", 0.2952, 0.683, 0.4332], ["O", 0.6249, 0.6007, 0.6624], ["O", 0.3937, 0.7782, 0.6265], ["In", 0.0704, 0.5485, 0.8337], ["O", 0.6943, 0.1407, 0.9152], ["In", 0.8673, 0.0403, 0.6318], ["O", 0.8003, 0.3033, 0.5435], ["In", 0.1082, 0.3657, 0.6195], ["O", 0.5416, 0.0962, 0.2694], ["In", 0.2002, 0.7331, 0.5884], ["In", 0.7053, 0.2944, 0.6212], ["In", 0.9651, 0.9218, 0.4007], ["In", 0.2312, 0.4345, 0.7386], ["O", 0.7046, 0.8961, 0.6817], ["O", 0.9862, 0.7711, 0.4497], ["In", 0.0574, 0.408, 0.3927], ["O", 0.9657, 0.8057, 0.7223], ["O", 0.8227, 0.9193, 0.7904], ["In", 0.9757, 0.1206, 0.8264], ["O", 0.1295, 0.6, 0.3402], ["In", 0.8233, 0.5885, 0.4057], ["Er", 0.5148, 0.6668, 0.3734], ["O", 0.3338, 0.9477, 0.3919], ["O", 0.8738, 0.9532, 0.4748], ["O", 0.9057, 0.013, 0.3422], ["O", 0.7285, 0.6701, 0.5329], ["O", 0.3152, 0.4675, 0.6552], ["In", 0.6501, 0.2926, 0.3149], ["O", 0.7229, 0.4509, 0.468], ["In", 0.7565, 0.7558, 0.7261], ["O", 0.4975, 0.3192, 0.3619], ["O", 0.8538, 0.2292, 0.4395], ["In", 0.7415, 0.8441, 0.8731], ["In", 0.6651, 0.7905, 0.4877], ["In", 0.3348, 0.1467, 0.398], ["O", 0.1622, 0.0451, 0.5338], ["In", 0.2709, 0.5634, 0.2875], ["Er", 0.9711, 0.855, 0.5291], ["In", 0.0175, 0.641, 0.2824], ["In", 0.6267, 0.1687, 0.8446], ["O", 0.3453, 0.3925, 0.5392], ["O", 0.1445, 0.5307, 0.5588], ["O", 0.016, 0.0659, 0.237], ["O", 0.3915, 0.3817, 0.7488], ["O", 0.1775, 0.8275, 0.6575], ["O", 0.4277, 0.7623, 0.3141], ["O", 0.9257, 0.8727, 0.6164], ["O", 0.4104, 0.042, 0.8327], ["O", 0.0594, 0.1643, 0.6728], ["Er", 0.357, 0.2048, 0.8046], ["In", 0.399, 0.3489, 0.2916], ["O", 0.6002, 0.0538, 0.4959], ["O", 0.2699, 0.5767, 0.8034], ["In", 0.7831, 0.6246, 0.6086], ["O", 0.9023, 0.7292, 0.2472], ["In", 0.7101, 0.6054, 0.2851], ["O", 0.8188, 0.5026, 0.3275], ["O", 0.451, 0.2158, 0.4795], ["In", 0.3659, 0.0978, 0.5529], ["In", 0.1667, 0.22, 0.4998], ["In", 0.9525, 0.4947, 0.515], ["O", 0.9865, 0.5334, 0.4334], ["O", 0.2224, 0.7259, 0.8843], ["O", 0.1386, 0.0793, 0.8306], ["O", 0.4769, 0.7572, 0.5192], ["O", 0.1407, 0.3787, 0.4639], ["O", 0.2477, 0.0442, 0.7367], ["O", 0.049, 0.3056, 0.7858], ["O", 0.0877, 0.4754, 0.6892], ["O", 0.1407, 0.7386, 0.7838], ["O", 0.6234, 0.1489, 0.3753], ["O", 0.1087, 0.5452, 0.2341], ["In", 0.0357, 0.6459, 0.7072], ["In", 0.0814, 0.9353, 0.2738], ["O", 0.1466, 0.1172, 0.4238], ["O", 0.618, 0.8788, 0.4115], ["O", 0.8697, 0.0441, 0.8971], ["O", 0.7451, 0.1453, 0.7819], ["In", 0.0796, 0.8901, 0.7946], ["O", 0.8334, 0.5113, 0.6648], ["O", 0.4471, 0.9095, 0.7376], ["Er", 0.4379, 0.3579, 0.6557], ["O", 0.5305, 0.6963, 0.7449], ["In", 0.3972, 0.0247, 0.6864], ["O", 0.0159, 0.2019, 0.5622], ["O", 0.2321, 0.1373, 0.3114], ["O", 0.3109, 0.1356, 0.6319], ["O", 0.7031, 0.5978, 0.7841], ["In", 0.7632, 0.5494, 0.862], ["O", 0.5027, 0.5716, 0.2935], ["O", 0.982, 0.6671, 0.562], ["O", 0.2345, 0.3638, 0.2454], ["O", 0.9007, 0.4859, 0.883], ["In", 0.1079, 0.9919, 0.6671], ["O", 0.2367, 0.4098, 0.3472], ["O", 0.7335, 0.9622, 0.5649], ["In", 0.3806, 0.9182, 0.3083], ["O", 0.6062, 0.3403, 0.8229], ["Er", 0.479, 0.5758, 0.8192], ["O", 0.2096, 0.85, 0.2577], ["In", 0.1446, 0.7401, 0.4044], ["In", 0.9006, 0.2958, 0.7302], ["O", 0.731, 0.6944, 0.3689], ["O", 0.5207, 0.0897, 0.6108], ["In", 0.444, 0.8873, 0.4528], ["O", 0.8384, 0.2229, 0.6522], ["O", 0.5471, 0.8227, 0.8389], ["O", 0.6345, 0.6311, 0.8866], ["In", 0.6983, 0.4302, 0.7447], ["In", 0.7746, 0.0823, 0.3749], ["In", 0.5302, 0.9281, 0.5719], ["In", 0.3144, 0.5532, 0.4972], ["O", 0.3549, 0.3668, 0.8589], ["H", 0.5185, 0.1093, 0.2329], ["H", 0.2123, 0.3409, 0.2076], ["H", 0.9155, 0.0133, 0.2312], ["H", 0.143, 0.5936, 0.2002], ["H", 0.3492, 0.3581, 0.8976], ["H", 0.9901, 0.7999, 0.8935], ["H", 0.2686, 0.7063, 0.9134], ["H", 0.7636, 0.11, 0.9078]]}, "definitions": "The barrier for holes is the channel's valence edge less the insulator's, and that for electrons is the insulator's conduction edge less the channel's. By our own rule, the glass's valence edge passes over one filled level for every 20 anions, which in oxides usually puts it 0.2 to 0.7 eV under the highest, and with nitrogen can put it further. Its conduction edge passes over up to as many empty levels that are spread over fewer than ten atoms.", "run_times": ["r²SCAN and HSE06 on the channel in our DFT code, 2 runs (3 to 12 atoms): 22 to 28 s each on 16 vCPUs (AMD EPYC, Intel Xeon).", "melt, quench and vibrations of the glass with PET-MAD, 6 runs (115 atoms): 1,859 to 2,438 s each on 4 vCPUs (AMD EPYC).", "r²SCAN relaxation of the glass in our DFT code, 6 runs (115 atoms): 182 to 419 s each on 16 vCPUs (AMD EPYC).", "levels of the glass in our DFT code, once with HSE06 and twice with dielectric-dependent PBE0, 6 runs (115 atoms): 327 to 996 s each on 16 vCPUs (AMD EPYC, Intel Xeon).", "melt and quench of the film with PET-MAD, 16 runs (137 atoms): 881 to 2,602 s each on 4 vCPUs (AMD EPYC, Intel Xeon).", "relaxation of the sheet on the film with PET-MAD and D3, 16 runs (173 atoms): 223 to 581 s each on 4 vCPUs (AMD EPYC, Intel Xeon).", "r²SCAN+rVV10 relaxation of the stack in our DFT code, 16 runs (173 atoms): 62 to 186 s each on 16 vCPUs (AMD EPYC, Intel Xeon)."]}